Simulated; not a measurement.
{"formula": "Cu3PS4", "space_group": "Pmn2_1", "property": "relaxed structure and ground state", "method": {"name": "RPBE", "program": "dft", "in_general": "The crystal is relaxed with density functional theory in a plane-wave PAW code, using RPBE, a GGA functional, with spin. DFT starts from a learned potential's guess (PET-MAD or PET-OMat) where that lies near the starting structure, and from the starting structure too where the guess goes far. A few collinear magnetic orders are tried wherever a moment survives, and the relaxation keeps the starting symmetry unless such an order lowers it. All this is at 0 K, for perfectly ordered crystals, without zero-point energy, spin–orbit coupling, a Hubbard U or long-range dispersion forces."}, "structure": {"cell": {"a": 7.389, "b": 6.432, "c": 6.155}, "sites": [["Cu", "2a", 0, 0.149, 0], ["Cu", "4b", 0.2471, 0.3246, 0.4931], ["P", "2a", 0, 0.8252, 0.5028], ["S", "2a", 0, 0.1337, 0.6217], ["S", "2a", 0, 0.8204, 0.1588], ["S", "4b", 0.2358, 0.6689, 0.6173]], "relaxed_in": "RPBE", "starting_structure": "a measured one from the Crystallography Open Database", "before_relaxation": {"space_group": "Pmn2_1", "cell": {"a": 7.282, "b": 6.339, "c": 6.075}, "sites": [["Cu", "2a", 0, 0.1475, 0], ["Cu", "4b", 0.2456, 0.3216, 0.489], ["P", "2a", 0, 0.8234, 0.5016], ["S", "2a", 0, 0.1281, 0.6193], ["S", "2a", 0, 0.8175, 0.1601], ["S", "4b", 0.233, 0.668, 0.6119]]}}, "values": {"volume_Å3_per_atom": 18.28, "density_g_per_cm3": 3.97, "formation_energy_eV_per_atom": -0.209, "band_gap_eV": 0.87, "least_direct_gap_eV": 0.9, "magnetic_order": "none"}, "measured": ["Measured at an unlisted temperature: a = 7.282 Å, b = 6.339 Å and c = 6.075 Å (Zeitschrift für Kristallographie 217, 51, 2002; COD 8104123). The relaxed volume is 4.3% larger. In the measured cell, the relaxed fractional coordinates put every atom within 0.04 Å of its measured place."], "notes_on_the_results": {"notes": ["Relaxed Cu₃PS₄: space group Pmn2_1, 16 atoms in the primitive cell, 18.28 Å³ per atom, 3.97 g/cm³", "Neighbours: Cu1 has 4 S (2 at 2.33 and 2 at 2.39 Å) [CuS₄ tetrahedron]. Cu2 has 4 S (2 at 2.32 and 2 at 2.34 Å) [CuS₄ tetrahedron, angles 105 to 114°]. P has 4 S (2 at 2.12 and 2 at 2.13 Å). S1 has 1 P at 2.12 Å and 3 Cu (1 at 2.33 and 2 at 2.34 Å). S2 has 1 P at 2.12 Å and 3 Cu (2 at 2.32 and 1 at 2.33 Å). S3 has 1 P at 2.13 Å and 3 Cu (1 at 2.32, 1 at 2.34 and 1 at 2.39 Å). The shortest Cu–Cu distance is 3.57 Å.", "Formation energy: −0.209 eV per atom, from fcc Cu (space group Fm-3m), black P (space group Cmce; measured enthalpies usually start from red P or else from white P, which lies higher) and orthorhombic S₈ (space group Fddd).", "Magnetism: no moments survive from a start with parallel spins.", "Band gap (RPBE): 0.87 eV, indirect, from the zone-boundary point k = (0, 0.5, 0) to Γ. The least direct gap is 0.90 eV, at Γ. Here k is in the reciprocal axes of the conventional cell."]}, "run_times": {"this_calculation": ["RPBE single point, 3 runs (16 atoms): from 40 s (36 k-points, spin-polarised) to 45 s (192 k-points) on 4 vCPUs (Intel Xeon), summing to 2.1 min.", "RPBE relaxation, 2 runs (16 atoms): 28 s (36 k-points, 6 steps) and 29 s (72 k-points, 2 steps) on 4 vCPUs (Intel Xeon).", "RPBE single point with band energies (16 atoms, 96 k-points, bands at 95 k-points): 12 s on 16 vCPUs (AMD EPYC).", "RPBE single point with band energies (16 atoms, 96 k-points, bands at 8 k-points): 28 s on 4 vCPUs (Intel Xeon).", "Together these used 17 vCPU-minutes."]}}